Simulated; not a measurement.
{"title": "an adsorbed NbBr₂ taking Br from the terrace, and leaving as NbBr₃, on Nb(110) with 1 Br on the cell's terrace", "sort": "a metal adatom's uptake of a ligand, and its desorption", "process": "chemical etching, by neutral molecules or atoms in a vacuum, with no ions, light or solvent", "equation": "*NbBr₂ + *Br → NbBr₃(g)", "notation": "A star marks an atom or group that is bound to the metal, and (g) one molecule in the gas. The adatom is written with every ligand that touches it, whether or not that also touches the terrace.", "surface": "Nb(110), with one Nb adatom as *NbBr₂, and 1 further Br on the terrace in each cell (0.8 per nm²). A learned potential relaxed 240 arrangements, and DFT 3 of the lowest that have just those ligands on the adatom, a further Br near it and a whole terrace. The lowest that kept those ligands and the terrace in DFT is used, and another form may be lower.", "series": [{"series": "A metal's adatom takes a ligand from the terrace and desorbs (the element that it takes: Br; the atoms of that element that it already has: 2; its other ligands, which are O atoms: 0; the atoms of that element on the cell's terrace: 1)", "what_changes": "the metal and its face", "here": "Nb on Nb(110)"}, {"series": "A metal's adatom takes a ligand from the terrace and desorbs (the metal and its face: Nb on Nb(110); the atoms of that element that it already has: 2; its other ligands, which are O atoms: 0; the atoms of that element on the cell's terrace: 1)", "what_changes": "the element that it takes", "here": "Br"}, {"series": "A metal's adatom takes a ligand from the terrace and desorbs (the metal and its face: Nb on Nb(110); the element that it takes: Br; its other ligands, which are O atoms: 0; the atoms of that element on the cell's terrace: 1)", "what_changes": "the atoms of that element that it already has", "here": 2}, {"series": "A metal's adatom takes a ligand from the terrace and desorbs (the metal and its face: Nb on Nb(110); the element that it takes: Br; the atoms of that element that it already has: 2; its other ligands, which are O atoms: 0)", "what_changes": "the atoms of that element on the cell's terrace", "here": 1}], "method": {"slab": "The slab was cut from the bulk crystal, with 4 atomic layers. The lowest 2 are held at the bulk's places. For this record DFT relaxed all but the 32 held atoms of the slab's 68 (Nb₆₅Br₃), in a periodic cell of 11.41 by 11.41 Å at 109° (1.23 nm²) that is 22.5 Å high.", "dft": "Plane-wave PAW DFT, with a cutoff of 510 eV (around which the plane waves fade out), a 3×3 mesh of k-points centred on Γ, Gaussian smearing of 0.2 eV and a dipole correction. Each gas is one molecule in a box, at the same cutoff. Structures were converged on r²SCAN+rVV10's own forces, to 0.03 eV/Å unless a doubt says otherwise, by our optimiser, in which a learned potential only chooses the next point. Each energy is then a single point with a search for lower electronic states, magnetic ones included. The values in rev-vdW-DF2 and RPBE are such single points on r²SCAN+rVV10's structures, and not those methods' own minima or saddles. RPBE has no dispersion term, so can put a state that dispersion binds, as it does a large adsorbed molecule, far too high.", "search": "Paths were searched with the potential PET-MAD (PET-MAD-S 1.6, learned from r²SCAN without spin), with D3(BJ) added. From 2 choices of reacting atoms it relaxed 94 poses with the bonds half made, tried to climb from 1 of them to saddles, and drove the bonds from 10 other starts, and found 10 paths, repeats included. The choices were of these sorts: with Br pulled along the terrace; with Br pulled off the terrace. One of the lowest paths was then tried in DFT. Each saddle has a negative curvature in DFT, and was followed down on both sides. A lower path, or another reaction altogether, may exist. Beside those counts, a second search from 20 new starts, with another learned potential, offered DFT one further path. A further search with the first potential set a terrace's Br down all around the group, and pulled it in from 6 places where it came to rest. DFT's choice at that stage came from this last search, and the count of DFT's tries is of its paths alone. The path from those searches leaves out a move of over 1 Å on the terrace. So a learned potential tried 245 hops, turns and uptakes, in search of a whole route, with any minima that the terrace's symmetry or an exchange of like atoms relates taken as one. DFT sized 3 routes, by a few steps of relaxation at new minima, and across the proposed modes of new saddles. The record gives the best that DFT then followed, with each saddle converged and followed down on both sides, and from intermediate 3 on it's the earlier path. Not every saddle's vibrations were calculated, and at those without, only a few directions were tested for a second negative curvature.", "zero_point_terms": "They are harmonic, from the vibrations of 9 atoms at and around the reacting bonds, with all the others held.", "warnings": "The optimiser's points go through the program's interface for dynamics, which can warn of a trajectory's energy whenever the search jumps to an unrelated structure. A real change of electronic state at a given structure shows against its single point, and is then listed as a doubt."}, "known_errors": ["This sort of step hasn't been checked against measurements. In a related check of 14 measured bonds of H, O, Cl and I atoms to metals, r²SCAN+rVV10 overbound by a mean 12% (28% in the four with a halogen), where RPBE erred by 5%.", "In 25 such steps whose site and path were searched again, from other seeds and harder, the barrier moved by a mean 0.09 eV (16%). It fell by 0.1 to 0.2 eV in four, and rose by 0.1 to 0.5 eV in six. ", "Energies are electronic ones, extrapolated to no smearing, with no zero-point, thermal or entropy terms and no spin–orbit coupling. They hold for this slab and coverage, and the slab's size wasn't varied for this case.", "The adatom stands for one that a step edge, an ion or earlier etching has supplied, and the cost of making it isn't included. Real metals often etch through a thicker reacted layer, or as dimers and trimers, which weren't calculated."], "doubts": ["The leaving molecule has an open shell, for which semilocal DFT without spin–orbit coupling is less sure. That bears only on the energies to the gas."], "reacting_bonds": {"mechanism_searched": "The adatom binds one more Br, which may also stay bound to the terrace. The path ends at the adsorbed NbBr₃, if that has a minimum, and the desorption is then given only as an energy.", "bonds_to_form": ["Nb65–Br68"], "bonds_free_to_break_or_stay": ["Nb49–Br68", "Nb61–Br68", "Nb64–Br68"]}, "outcome": "4 saddles were found on the path. The step's largest rise is from the surface before the step to the products apart. The barrier's saddle is that of the approach across the terrace, with the new bond's atoms still 4.5 Å apart. The new bond forms over another saddle than the barrier's, which r²SCAN+rVV10 puts at +0.47 eV from the surface before the step. At the path's end the new ligand is on 3 terrace atoms.", "values": [{"quantity": "barrier", "definition": "The energy of saddle 2 less that of the surface before the step. It's the path's largest rise from a minimum to a later saddle. Each method takes its own largest such value, among the sound states that it calculated, so in RPBE it's from the surface before the step to saddle 4.", "eV": {"r²SCAN+rVV10": 0.52, "rev-vdW-DF2": 0.43, "RPBE": 0.47}, "agreement": "The slab's 2 methods with dispersion span 0.09 eV, or 17% of r²SCAN+rVV10's value.", "zero_point_term_to_add_eV": {"r²SCAN+rVV10": 0.0}}, {"quantity": "reverse barrier", "definition": "The energy of saddle 4 less that of the path's end. It's the largest such rise on the way back from the path's end, from a minimum that has the new bond, and before any clearly lower one that lacks it.", "eV": {"r²SCAN+rVV10": 0.06, "rev-vdW-DF2": 0.03, "RPBE": 0.03}, "agreement": "The slab's 2 methods with dispersion span 0.03 eV.", "zero_point_term_to_add_eV": {"r²SCAN+rVV10": -0.01}}, {"quantity": "largest rise", "definition": "Each method's own largest rise from one state to a later one, between the reactants and the products, among the states that it calculated. In r²SCAN+rVV10 it's from the surface before the step to the products apart.", "eV": {"r²SCAN+rVV10": 6.51, "rev-vdW-DF2": 6.12, "RPBE": 4.25}, "agreement": "The slab's 2 methods with dispersion span 0.39 eV, or 6% of r²SCAN+rVV10's value.", "zero_point_term_to_add_eV": {"r²SCAN+rVV10": -0.03}}, {"quantity": "reaction energy", "definition": "The energy of the products apart less that of the surface before the step. It's negative where the step releases energy. The surface after was relaxed from this path's end, and may not be in its lowest form.", "eV": {"r²SCAN+rVV10": 6.51, "rev-vdW-DF2": 6.12, "RPBE": 4.25}, "agreement": "The slab's 2 methods with dispersion agree on the sign, and span 0.39 eV, or 6% of r²SCAN+rVV10's value. RPBE, without dispersion, has the same sign as r²SCAN+rVV10.", "zero_point_term_to_add_eV": {"r²SCAN+rVV10": -0.03}}, {"quantity": "reaction energy before anything leaves", "definition": "The energy of the path's end less that of the surface before the step. The path's end may not be the adsorbed product's lowest form.", "eV": {"r²SCAN+rVV10": 0.41}, "zero_point_term_to_add_eV": {"r²SCAN+rVV10": 0.01}}, {"quantity": "desorption energy of what leaves", "definition": "The energy of the products apart less that of the path's end. It includes the surface's relaxation afterwards, and no barrier to it was searched for. The path's end may not be the adsorbed product's lowest form.", "eV": {"r²SCAN+rVV10": 6.11, "rev-vdW-DF2": 5.74, "RPBE": 3.81}, "agreement": "The slab's 2 methods with dispersion agree on the sign, and span 0.37 eV, or 6% of r²SCAN+rVV10's value. RPBE, without dispersion, has the same sign as r²SCAN+rVV10.", "zero_point_term_to_add_eV": {"r²SCAN+rVV10": -0.04}}], "rate_constants": {"about": "log₁₀ of rates in s⁻¹ over one saddle at one site, by harmonic transition-state theory. Each takes its method's energies, and r²SCAN+rVV10's quantum vibrations of the atoms that the zero-point terms cover, with those under 50 cm⁻¹ raised to that. The spread is that of the methods with dispersion. It isn't the whole error, since tunnelling, other paths, anharmonic motion and the other atoms' entropy are left out. None is given where a barrier is too low for the theory, or from a molecule that the method binds by under 3kT. They haven't been checked against measurements, and aren't rates of growth or etching.", "tables": [{"of": "From the surface before the step over saddle 2. The products lie above this saddle, so the whole step can be far slower. In RPBE another of the path's rises is larger, so there the step can be slower than this.", "rates": [{"celsius": 25, "log10_per_second": {"r²SCAN+rVV10": 3.4, "rev-vdW-DF2": 4.9, "RPBE": 5.4}, "spread_in_decades": 1.5}, {"celsius": 250, "log10_per_second": {"r²SCAN+rVV10": 7.2, "rev-vdW-DF2": 8.0, "RPBE": 8.3}, "spread_in_decades": 0.8}, {"celsius": 600, "log10_per_second": {"r²SCAN+rVV10": 9.2, "rev-vdW-DF2": 9.7, "RPBE": 9.9}, "spread_in_decades": 0.5}]}, {"of": "Backwards from the path's end over saddle 4.", "rates": [{"celsius": 25, "log10_per_second": {"r²SCAN+rVV10": 11.4, "rev-vdW-DF2": null, "RPBE": null}}, {"celsius": 250, "log10_per_second": {"r²SCAN+rVV10": 11.8, "rev-vdW-DF2": null, "RPBE": null}}, {"celsius": 600, "log10_per_second": {"r²SCAN+rVV10": 12.1, "rev-vdW-DF2": null, "RPBE": null}}]}]}, "notes": ["A separate search found no form of the adsorbed product that lies more than 0.05 eV below the path's end in r²SCAN+rVV10."], "states": {"about": "All of these are r²SCAN+rVV10's, unless a key names another method. An atom's number is its place in the cell, and a bonded neighbour is any atom within about 1.3 times the sum of the covalent radii, which at a saddle can be a mere contact. Energies count from the surface before the step, with any arriving gas far away. An imaginary wavenumber is from DFT's curvature along a direction that the optimiser's model gave, so its size is a lower limit. Atoms' moments are Hirshfeld's. Where a molecule has no bound empty level, its LUMO is a state of its box. A d band's centre is taken from 10 eV below the Fermi level to 5 eV above. The dipole is the whole cell's, and is positive where its positive end is on top.", "in_order": [{"state": "the surface before the step", "is": "a minimum", "energy_eV": 0.0, "lengths_Å": {"Nb65–Br68": 5.17, "Nb49–Br68": 4.6, "Nb61–Br68": 2.68, "Nb64–Br68": 3.24}, "bonded_neighbours_Å": {"Nb49": "10 Nb at 2.72 to 3.36, Br67 2.90", "Nb61": "Br68 2.68, 10 Nb at 2.72 to 3.51", "Nb64": "10 Nb at 2.73 to 3.36, Br68 3.24", "Nb65": "Nb56 2.45, Nb51 2.72, Nb52 2.76, Nb55 3.35, Br66 2.75, Br67 2.81", "Br68": "Nb61 2.68, Nb60 2.69, Nb57 2.90, Nb64 3.24"}, "bader_charges_e": {"Nb49": 0.02, "Nb61": 0.08, "Nb64": -0.01, "Nb65": 0.34, "Br68": -0.67}, "moments_muB": {"cell": 0.28, "Nb49": -0.01, "Nb61": -0.01, "Nb64": -0.02, "Nb65": 0.45, "Br68": 0.0}, "work_function_eV": 4.0, "d_band_centres_from_the_fermi_level_eV": {"Nb49": 0.7, "Nb61": 0.59, "Nb64": 0.65, "Nb65": 0.5}, "dipole_e_Å": 0.49}, {"state": "the path's start", "is": "a minimum", "energy_eV": 0.0, "lengths_Å": {"Nb65–Br68": 5.17, "Nb49–Br68": 4.6, "Nb61–Br68": 2.68, "Nb64–Br68": 3.24}}, {"state": "saddle 1", "is": "a saddle", "energy_eV": 0.52, "lengths_Å": {"Nb65–Br68": 5.22, "Nb49–Br68": 4.63, "Nb61–Br68": 2.69, "Nb64–Br68": 3.32}, "angles_deg": {"Nb49–Br68–Nb65": 153, "Nb61–Br68–Nb65": 124, "Nb64–Br68–Nb65": 116}, "imaginary_wavenumber_per_cm": 41, "bonded_neighbours_Å": {"Nb49": "10 Nb at 2.73 to 3.36, Br67 2.90", "Nb61": "Br68 2.69, 10 Nb at 2.73 to 3.47", "Nb64": "10 Nb at 2.69 to 3.35", "Nb65": "Nb52 2.51, Nb56 2.54, Nb53 3.24, Nb51 3.28, Br67 2.64, Br66 2.65", "Br68": "Nb61 2.69, Nb60 2.69, Nb57 2.85"}, "bader_charges_e": {"Nb49": 0.06, "Nb61": 0.08, "Nb64": -0.02, "Nb65": 0.51, "Br68": -0.67}, "work_function_eV": 4.18, "dipole_e_Å": 0.37, "other_bonds_since_the_reactants": "Nb53–Nb65 formed, and Nb50–Br66, Nb51–Nb65, Nb52–Br67 and Nb55–Nb65 parted"}, {"state": "intermediate 1", "is": "a minimum", "energy_eV": 0.15, "lengths_Å": {"Nb65–Br68": 5.5, "Nb49–Br68": 4.54, "Nb61–Br68": 2.69, "Nb64–Br68": 3.23}, "bonded_neighbours_Å": {"Nb49": "11 Nb at 2.70 to 3.42, Br67 2.74", "Nb61": "Br68 2.69, 10 Nb at 2.70 to 3.45", "Nb64": "10 Nb at 2.71 to 3.33, Br68 3.23", "Nb65": "Nb52 2.45, Nb53 2.75, Nb56 2.77, Nb49 3.38, Br67 2.73, Br66 2.80", "Br68": "Nb60 2.68, Nb61 2.69, Nb57 2.90, Nb64 3.23"}, "bader_charges_e": {"Nb49": 0.14, "Nb61": 0.06, "Nb64": 0.04, "Nb65": 0.34, "Br68": -0.67}, "moments_muB": {"cell": 0.35, "Nb49": -0.01, "Nb61": 0.0, "Nb64": -0.02, "Nb65": 0.54, "Br68": 0.0}, "work_function_eV": 4.01, "dipole_e_Å": 0.48, "other_bonds_since_the_reactants": "Nb49–Nb65, Nb53–Nb65, Nb54–Br67 and Nb56–Br66 formed, and Nb50–Br66, Nb51–Nb65, Nb52–Br67 and Nb55–Nb65 parted"}, {"state": "saddle 2", "is": "a saddle", "energy_eV": 0.52, "lengths_Å": {"Nb65–Br68": 4.51, "Nb49–Br68": 3.45, "Nb61–Br68": 2.66, "Nb64–Br68": 2.67}, "angles_deg": {"Nb49–Br68–Nb65": 48, "Nb61–Br68–Nb65": 101, "Nb64–Br68–Nb65": 71}, "imaginary_wavenumber_per_cm": 63, "bonded_neighbours_Å": {"Nb49": "Br67 2.72, 11 Nb at 2.81 to 3.42", "Nb61": "Br68 2.66, 10 Nb at 2.75 to 3.34", "Nb64": "Br68 2.67, 10 Nb at 2.69 to 3.32", "Nb65": "Nb52 2.48, Nb53 2.72, Nb56 2.74, Nb49 3.37, Br67 2.72, Br66 2.80", "Br68": "Nb61 2.66, Nb64 2.67"}, "bader_charges_e": {"Nb49": 0.23, "Nb61": 0.13, "Nb64": 0.16, "Nb65": 0.35, "Br68": -0.66}, "moments_muB": {"cell": 0.33, "Nb49": -0.02, "Nb61": 0.0, "Nb64": -0.01, "Nb65": 0.48, "Br68": 0.0}, "work_function_eV": 4.06, "dipole_e_Å": 0.45, "other_bonds_since_the_reactants": "Nb53–Nb65, Nb54–Br67 and Nb56–Br66 formed, and Nb50–Br66, Nb51–Nb65, Nb52–Br67, Nb55–Nb65, Nb57–Br68 and Nb60–Br68 parted"}, {"state": "intermediate 2", "is": "a minimum", "energy_eV": 0.33, "lengths_Å": {"Nb65–Br68": 3.97, "Nb49–Br68": 2.77, "Nb61–Br68": 2.72, "Nb64–Br68": 2.7}, "other_bonds_since_the_reactants": "Nb49–Nb65, Nb53–Nb65, Nb54–Br67 and Nb56–Br66 formed, and Nb50–Br66, Nb51–Nb65, Nb52–Br67, Nb55–Nb65, Nb57–Br68 and Nb60–Br68 parted"}, {"state": "saddle 3", "is": "a saddle", "energy_eV": 0.45, "lengths_Å": {"Nb65–Br68": 3.58, "Nb49–Br68": 2.81, "Nb61–Br68": 2.72, "Nb64–Br68": 2.71}, "angles_deg": {"Nb49–Br68–Nb65": 51, "Nb61–Br68–Nb65": 116, "Nb64–Br68–Nb65": 90}, "imaginary_wavenumber_per_cm": 32, "bonded_neighbours_Å": {"Nb49": "Br67 2.79, Br68 2.81, 11 Nb at 2.82 to 3.45", "Nb61": "10 Nb at 2.66 to 3.39, Br68 2.72", "Nb64": "Br68 2.71, 10 Nb at 2.74 to 3.29", "Nb65": "Nb53 2.52, Nb52 2.63, Nb49 2.82, Nb56 3.14, Br66 2.69, Br67 2.73", "Br68": "Nb64 2.71, Nb61 2.72, Nb49 2.81"}, "bader_charges_e": {"Nb49": 0.34, "Nb61": 0.12, "Nb64": 0.09, "Nb65": 0.34, "Br68": -0.68}, "work_function_eV": 4.01, "dipole_e_Å": 0.47, "other_bonds_since_the_reactants": "Nb52–Br66, Nb53–Nb65, Nb54–Br67 and Nb56–Br66 formed, and Nb50–Br66, Nb51–Nb65, Nb52–Br67, Nb55–Nb65, Nb55–Br66, Nb56–Nb65, Nb57–Br68 and Nb60–Br68 parted"}, {"state": "intermediate 3", "is": "a minimum", "energy_eV": 0.39, "lengths_Å": {"Nb65–Br68": 3.6, "Nb49–Br68": 2.83, "Nb61–Br68": 2.71, "Nb64–Br68": 2.7}, "other_bonds_since_the_reactants": "Nb49–Nb65, Nb50–Br67, Nb52–Br66, Nb53–Nb65, Nb54–Br67 and Nb56–Br66 formed, and Nb50–Br66, Nb51–Nb65, Nb52–Br67, Nb53–Br67, Nb55–Nb65, Nb55–Br66, Nb56–Nb65, Nb57–Br68 and 1 more parted"}, {"state": "saddle 4", "is": "a saddle", "energy_eV": 0.47, "lengths_Å": {"Nb65–Br68": 3.07, "Nb49–Br68": 2.75, "Nb61–Br68": 3.05, "Nb64–Br68": 2.67}, "angles_deg": {"Nb49–Br68–Nb65": 55, "Nb61–Br68–Nb65": 116, "Nb64–Br68–Nb65": 107}, "imaginary_wavenumber_per_cm": 53, "bonded_neighbours_Å": {"Nb49": "11 Nb at 2.71 to 3.40, Br68 2.75, Br67 2.82", "Nb61": "10 Nb at 2.65 to 3.37, Br68 3.05", "Nb64": "Br68 2.67, 10 Nb at 2.71 to 3.40", "Nb65": "Nb53 2.49, Nb49 2.71, Nb52 2.72, Nb56 3.37, Br66 2.77, Br67 2.86, Br68 3.07", "Br68": "Nb64 2.67, Nb49 2.75, Nb61 3.05, Nb65 3.07, Nb52 3.27"}, "bader_charges_e": {"Nb49": 0.32, "Nb61": 0.03, "Nb64": 0.05, "Nb65": 0.43, "Br68": -0.66}, "work_function_eV": 4.03, "dipole_e_Å": 0.46, "other_bonds_since_the_reactants": "Nb50–Br67, Nb52–Br66, Nb52–Br68, Nb53–Nb65, Nb54–Br67 and Nb56–Br66 formed, and Nb50–Br66, Nb51–Nb65, Nb52–Br67, Nb53–Br67, Nb55–Nb65, Nb55–Br66, Nb56–Nb65, Nb57–Br68 and 1 more parted"}, {"state": "the path's end", "is": "a minimum", "energy_eV": 0.41, "lengths_Å": {"Nb65–Br68": 2.78, "Nb49–Br68": 2.76, "Nb61–Br68": 3.55, "Nb64–Br68": 2.71}, "bonded_neighbours_Å": {"Nb49": "Br68 2.76, Br67 2.80, 11 Nb at 2.81 to 3.38", "Nb61": "10 Nb at 2.64 to 3.36", "Nb64": "10 Nb at 2.70 to 3.35, Br68 2.71", "Nb65": "Nb53 2.48, Nb52 2.73, Nb49 2.81, Nb56 3.33, Br68 2.78, Br66 2.79, Br67 2.88", "Br68": "Nb64 2.71, Nb49 2.76, Nb65 2.78, Nb52 2.87"}, "bader_charges_e": {"Nb49": 0.32, "Nb61": -0.06, "Nb64": 0.04, "Nb65": 0.46, "Br68": -0.66}, "work_function_eV": 3.98, "dipole_e_Å": 0.49, "other_bonds_since_the_reactants": "Nb49–Nb65, Nb50–Br67, Nb52–Br66, Nb52–Br68, Nb53–Nb65, Nb54–Br67 and Nb56–Br66 formed, and Nb50–Br66, Nb51–Nb65, Nb52–Br67, Nb53–Br67, Nb55–Nb65, Nb55–Br66, Nb56–Nb65, Nb57–Br68 and 1 more parted"}, {"state": "the surface after the step", "is": "a minimum", "bonded_neighbours_Å": {"Nb49": "10 Nb at 2.78 to 3.29", "Nb61": "10 Nb at 2.77 to 3.29", "Nb64": "10 Nb at 2.77 to 3.29"}, "bader_charges_e": {"Nb49": -0.11, "Nb61": -0.11, "Nb64": -0.11}, "work_function_eV": 4.67, "dipole_e_Å": 0.04}, {"state": "the leaving gas", "is": "a molecule of NbBr₃", "lengths_Å": {"Nb65–Br68": 2.43}, "bonded_neighbours_Å": {"Nb65": "Br66 2.41, Br67 2.43, Br68 2.43", "Br68": "Nb65 2.43"}, "bader_charges_e": {"Nb65": 1.55, "Br68": -0.52}, "moments_muB": {"molecule": 2.0, "Nb65": 1.88}, "homo_lumo_gap_eV": {"r²SCAN+rVV10": 0.9}}]}, "structures": {"about": "Positions in Å of the reacting groups and the atoms that hold them, with the vacuum along +z. The minima and saddles are r²SCAN+rVV10's. The slab is periodic in its plane, so two bonded atoms may be printed a cell apart.", "the path's start": "Nb49 3.71 5.48 12.95; Nb50 2.83 8.06 12.97; Nb51 5.67 0.08 12.91; Nb52 4.67 2.66 12.93; Nb53 6.68 5.43 13.03; Nb54 5.77 8.01 12.92; Nb55 8.72 -0.01 12.96; Nb56 7.67 2.71 12.71; Nb57 9.46 5.42 12.99; Nb60 -0.91 2.56 12.97; Nb61 0.99 5.51 12.96; Nb64 1.81 2.71 12.94; Nb65 6.59 1.86 14.75; Br66 7.19 -0.80 15.08; Br67 5.21 4.28 15.13; Br68 -0.22 4.21 14.97", "saddle 1": "Nb49 3.72 5.44 12.98; Nb50 2.84 8.05 12.90; Nb51 5.70 0.03 12.99; Nb52 4.69 2.58 12.77; Nb53 6.66 5.36 13.01; Nb54 5.71 8.10 12.90; Nb55 8.66 -0.03 12.99; Nb56 7.67 2.79 12.79; Nb57 9.45 5.42 12.99; Nb60 -0.87 2.56 12.96; Nb61 0.99 5.49 12.95; Nb64 1.82 2.68 12.93; Nb65 6.14 2.72 14.81; Br66 7.07 0.30 15.36; Br67 5.30 5.15 15.40; Br68 -0.28 4.25 14.98", "saddle 2": "Nb49 3.68 5.40 12.99; Nb50 2.75 8.13 12.90; Nb51 5.71 -0.05 13.02; Nb52 4.70 2.63 12.71; Nb53 6.69 5.28 12.90; Nb54 5.72 8.06 12.95; Nb55 8.67 -0.10 12.96; Nb56 7.72 2.69 12.94; Nb57 9.51 5.39 12.90; Nb60 -0.83 2.63 12.93; Nb61 0.84 5.50 12.97; Nb64 1.86 2.63 12.99; Nb65 5.82 3.48 14.75; Br66 7.16 1.06 15.13; Br67 5.22 6.11 15.12; Br68 1.37 4.08 15.17", "saddle 3": "Nb49 3.77 5.34 13.03; Nb50 2.75 8.15 12.93; Nb51 5.71 -0.10 12.92; Nb52 4.72 2.65 12.88; Nb53 6.73 5.41 12.85; Nb54 5.73 8.17 12.93; Nb55 8.67 -0.08 12.91; Nb56 7.73 2.69 12.97; Nb57 9.52 5.37 12.93; Nb60 -0.87 2.65 12.88; Nb61 0.77 5.48 12.97; Nb64 1.87 2.65 12.98; Nb65 5.66 4.19 14.79; Br66 6.32 1.60 15.04; Br67 4.91 6.79 15.12; Br68 2.09 4.36 15.07", "saddle 4": "Nb49 3.77 5.42 12.98; Nb50 2.75 8.16 12.97; Nb51 5.69 -0.01 12.96; Nb52 4.70 2.76 12.94; Nb53 6.72 5.40 12.74; Nb54 5.75 8.11 13.00; Nb55 8.65 -0.07 12.90; Nb56 7.74 2.68 12.98; Nb57 9.56 5.35 12.93; Nb60 -0.89 2.64 12.89; Nb61 0.80 5.43 12.97; Nb64 1.82 2.63 12.92; Nb65 5.59 4.55 14.79; Br66 6.23 1.88 15.10; Br67 4.38 7.12 15.14; Br68 2.57 4.06 15.05", "the path's end": "Nb49 3.73 5.41 13.00; Nb50 2.76 8.15 12.97; Nb51 5.70 -0.01 12.96; Nb52 4.73 2.75 12.98; Nb53 6.70 5.40 12.72; Nb54 5.74 8.11 13.00; Nb55 8.66 -0.08 12.91; Nb56 7.75 2.69 12.97; Nb57 9.55 5.35 12.92; Nb60 -0.89 2.64 12.90; Nb61 0.78 5.45 12.94; Nb64 1.82 2.66 12.91; Nb65 5.69 4.54 14.81; Br66 6.33 1.83 15.10; Br67 4.39 7.09 15.15; Br68 3.03 3.73 15.08"}, "run_times": ["search for an adatom's site with the learned potential PET-MAD and D3(BJ), 2 runs (68 atoms): 472 to 642 s each on 16 vCPUs (AMD EPYC).", "r²SCAN+rVV10 relaxation, with the learned potential PET-MAD choosing the steps, 6 runs (64 to 68 atoms): 117 to 416 s each on 16 vCPUs (AMD EPYC, Intel Xeon).", "r²SCAN+rVV10 single point, with a search for lower electronic states, 6 runs (64 to 68 atoms): 648 to 1,280 s each on 16 vCPUs (AMD EPYC, AMD EPYC 9755).", "r²SCAN+rVV10 relaxations of a molecule in the DFT code, from several shapes and spins (4 atoms): 715 s on 8 vCPUs (AMD EPYC).", "search for the step's paths with the learned potential PET-MAD and D3(BJ) (68 atoms): 446 s on 16 vCPUs (AMD EPYC).", "starts for a second search with the learned potential PET-MAD and D3(BJ) (68 atoms): 259 s on 8 vCPUs (AMD EPYC).", "searches for saddles and their ends with a learned potential, and not DFT, 6 runs (68 atoms): 17 to 49 s each on one shared H100.", "single points on a second search's paths with the learned potential PET-MAD and D3(BJ) (68 atoms): 45 s on 4 vCPUs (AMD EPYC).", "r²SCAN+rVV10 relaxation, with the learned potential PET-MAD choosing the steps, 6 runs (68 atoms): 301 to 939 s each on 32 vCPUs (AMD EPYC, AMD EPYC 9755, Intel Xeon 6975P-C).", "r²SCAN+rVV10 single point, with a search for lower electronic states, 23 runs (68 atoms): 216 to 1,610 s each on 32 vCPUs (AMD EPYC, AMD EPYC 9755, Intel Xeon).", "r²SCAN+rVV10 search for saddles and their ends in the DFT code, with the learned potential PET-MAD choosing the steps, 4 runs (68 atoms): 3,307 to 57,224 s each on 32 vCPUs (AMD EPYC 9755, Intel Xeon, Intel Xeon Platinum 8259CL).", "r²SCAN+rVV10 relaxation of a molecule in the DFT code, with the learned potential PET-MAD choosing the steps, 3 runs (4 atoms): 95 to 476 s each on 8 vCPUs (AMD EPYC, Intel Xeon).", "r²SCAN+rVV10 single point of a molecule in the DFT code, with a search for lower electronic states, 3 runs (4 atoms): 60 to 185 s each on 8 vCPUs (AMD EPYC 9755, Intel Xeon).", "rev-vdW-DF2 single point of a molecule in the DFT code, with a search for lower electronic states (4 atoms): 127 s on 8 vCPUs (Intel Xeon).", "RPBE single point of a molecule in the DFT code, with a search for lower electronic states (4 atoms): 16 s on 8 vCPUs (AMD EPYC).", "rev-vdW-DF2 single point, with a search for lower electronic states, 2 runs (68 atoms): 111 to 250 s each on 32 vCPUs (AMD EPYC, AMD EPYC 9755).", "RPBE single point, with a search for lower electronic states, 2 runs (68 atoms): 107 to 289 s each on 32 vCPUs (AMD EPYC, AMD EPYC 9755).", "rev-vdW-DF2 single points on 4 structures in the DFT code, with a search for lower electronic states, 3 runs (68 atoms): 789 to 998 s each on 32 vCPUs (AMD EPYC, AMD EPYC 9755).", "RPBE single points on 4 structures in the DFT code, with a search for lower electronic states, 3 runs (68 atoms): 934 to 3,020 s each on 32 vCPUs (AMD EPYC 9755, Intel Xeon).", "r²SCAN+rVV10 force constants by finite differences in the DFT code, 7 runs (64 to 68 atoms): 803 to 4,954 s each on 16 vCPUs (AMD EPYC, AMD EPYC 9755, Intel Xeon, Intel Xeon 6975P-C).", "r²SCAN+rVV10 force constants by finite differences in the DFT code (4 atoms): 262 s on 8 vCPUs (AMD EPYC).", "r²SCAN+rVV10 force constants by finite differences in the DFT code, 11 runs (68 atoms): 1,709 to 4,759 s each on 32 vCPUs (AMD EPYC, AMD EPYC 9755, Intel Xeon, Intel Xeon 6975P-C).", "rev-vdW-DF2 single point, with a search for lower electronic states, 3 runs (68 atoms): 341 to 579 s each on 16 vCPUs (AMD EPYC, AMD EPYC 9755, Intel Xeon).", "RPBE single point, with a search for lower electronic states, 3 runs (68 atoms): 512 to 997 s each on 16 vCPUs (AMD EPYC 9755, Intel Xeon, Intel Xeon Platinum 8259CL).", "search for paths from an adatom's other sides with the learned potential PET-MAD and D3(BJ) (68 atoms): 324 s on 16 vCPUs (AMD EPYC).", "rev-vdW-DF2 single points on 3 structures in the DFT code, with a search for lower electronic states (68 atoms): 925 s on 16 vCPUs (AMD EPYC).", "RPBE single points on 3 structures in the DFT code, with a search for lower electronic states (68 atoms): 1,373 s on 16 vCPUs (Intel Xeon).", "relaxations with a learned potential, and not DFT (68 atoms): 1 s on one shared H100.", "r²SCAN+rVV10 rough relaxation of a proposed saddle across its mode in the DFT code, with the learned potential PET-MAD choosing the steps, 8 runs (68 atoms): 485 to 888 s each on 32 vCPUs (AMD EPYC 9755, Intel Xeon 6975P-C).", "r²SCAN+rVV10 rough relaxation of a proposed minimum in the DFT code, with the learned potential PET-MAD choosing the steps, 4 runs (68 atoms): 566 to 747 s each on 32 vCPUs (AMD EPYC 9755, Intel Xeon 6975P-C)."]}